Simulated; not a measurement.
{"formula": "Re2P", "space_group": "Pnma", "property": "relaxed structure and ground state", "method": {"name": "vdW-DF2", "program": "VASP 6.6.1", "in_general": "The crystal is relaxed with density functional theory in VASP, a plane-wave PAW code, using vdW-DF2, a nonlocal van der Waals functional, with spin. DFT starts from a learned potential's guess (PET-MAD or PET-OMat) where that lies near the starting structure, and from the starting structure too where the guess goes far. A few collinear magnetic orders are tried wherever a moment survives, and the relaxation keeps the starting symmetry unless such an order lowers it. All this is at 0 K, for perfectly ordered crystals, without zero-point energy, spin–orbit coupling or a Hubbard U. VASP gives the energies, forces and stresses, and our own optimiser moves the atoms and the cell, with the stress corrected for the finite cutoff."}, "values": {"volume_Å3_per_atom": 14.96, "density_g_per_cm3": 14.93, "formation_energy_eV_per_atom": -0.043, "band_gap_eV": 0.0, "magnetic_order": "none"}, "structure": {"cell": {"a": 5.663, "b": 3.045, "c": 10.41}, "sites": [["Re", "4c", 0.15, 0.25, 0.2116], ["Re", "4c", 0.173, 0.25, 0.9347], ["P", "4c", 0.0981, 0.25, 0.6039]], "relaxed_in": "vdW-DF2", "starting_structure": "a measured one from the Crystallography Open Database", "before_relaxation": {"space_group": "Pnma", "cell": {"a": 5.54, "b": 2.939, "c": 10.04}, "sites": [["Re", "4c", 0.148, 0.25, 0.215], ["Re", "4c", 0.1705, 0.25, 0.9345], ["P", "4c", 0.105, 0.25, 0.61]]}}, "measured": ["Measured at an unlisted temperature: a = 5.540 Å, b = 2.939 Å and c = 10.040 Å (Wyckoff, Crystal Structures, volume 1, 1963; COD 9009204). The relaxed volume is 9.8% larger. In the measured cell, the relaxed fractional coordinates put every atom within 0.08 Å of its measured place."], "notes_on_the_results": {"notes": ["Relaxed Re₂P: space group Pnma, 12 atoms in the primitive cell, 14.96 Å³ per atom, 14.93 g/cm³", "Neighbours: Re1 has 4 P (2 at 2.37 and 2 at 2.82 Å, the nearest two 80° apart) and 9 Re at 2.83 to 3.04 Å. Re2 has 3 P (1 at 2.44 and 2 at 2.66 Å) and 9 Re at 2.83 to 3.04 Å [1 more P at 3.28 Å]. P has 7 Re at 2.37 to 2.82 Å.", "Formation energy: −0.043 eV per atom, from hcp Re (space group P6_3/mmc) and black P (space group Cmce; measured enthalpies usually start from red P or else from white P, which lies higher).", "Magnetism: no moments. No lower state came from starting with parallel spins.", "Band gap (vdW-DF2): none, so it is a metal. The density of states at the Fermi level, averaged over about 0.1 eV, is 0.51 per eV per atom."]}, "run_times": {"this_calculation": ["VASP, vdW-DF2 single point, 4 runs (12 atoms): from 86 s (24 k-points, spin-polarised, light settings) to 2.6 min (128 k-points, spin-polarised, light settings) on 16 vCPUs, summing to 7.9 min.", "The learned potential PET-OMat, finite-difference Hessian to precondition DFT's relaxation, 2 runs (12 atoms): 10 to 15 s each on 4 vCPUs (AMD EPYC).", "VASP, vdW-DF2 relaxation, 2 runs (12 atoms, 4 steps): 5.2 min (112 k-points) and 12 min (264 k-points) on 16 vCPUs (AMD EPYC).", "VASP, vdW-DF2 single point with band energies (12 atoms, 264 k-points, bands at 147 k-points): 4.8 min on 16 vCPUs (AMD EPYC).", "Together these used 8.0 vCPU-hours."]}}